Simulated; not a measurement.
{"formula": "VFe2B4", "space_group": "Immm", "property": "surface energy and work function", "of": {"face": "(0 0 1)", "termination": "Fe, with B at 0.56 Å beneath it as cut"}, "method": {"name": "r²SCAN on a slab", "program": "dft", "known_error": "In our r²SCAN tests on four faces of Fe and Ni, work functions were 0.25 to 1.0 eV too low, and Fe's mean surface energy matched measurement; other magnets' are untested."}, "notes": ["The slab was started in the crystal's magnetic order, and no other was tried at the face.", "The surface stress is rough: in our test on one face of a metal, it went from 0.8 to 1.9 N/m with the mesh and the thickness.", "The moments are sizes, for each element's outermost atoms, however deep those lie. Each is within a sphere whose radius is about 0.4 of its atom's shortest bond, so a change in that bond at the face changes the value by that alone.", "The cut breaks 45.6 Fe–Fe (2.61 to 2.70 Å) and 22.8 Fe–B (2.17 to 2.18 Å) bonds per nm², for the two new faces together.", "The slab is bare and stoichiometric. A learned potential (PET-OMat) chose its cut and starting positions, from which r²SCAN relaxed it. A reconstruction may have been missed, and no other thickness was tried.", "The remaining notes are on the crystal's structure and ground state.", "r²SCAN puts the magnetic metals Cr, Fe and Co too low in energy beside many of their compounds, so one that has been made can seem unstable, most of all where that element is among its competing phases.", "r²SCAN can give a metal moments that are too large, or that the real one lacks, and can choose the wrong order."], "caution": "The crystal's structure or ground state is in some doubt; see the notes after the results.", "values": {"surface_energy_J_per_m2": 2.38, "work_function_eV": 4.24, "tensile_surface_stress_averaged_over_directions_N_per_m": 2.3, "outer_atoms_move_out_from_slab_middle_A": {"Fe": -0.07}, "moment_within_spheres_of_topmost_atoms_μB": {"Fe": 2.17}, "their_moment_within_spheres_in_the_crystal_μB": {"Fe": 2.04}}, "structure": {"cell": {"a": 2.94, "b": 2.986, "c": 12.708}, "sites": [["V", "2a", 0, 0, 0], ["Fe", "4j", 0.5, 0, 0.1864], ["B", "4i", 0, 0, 0.4321], ["B", "4j", 0.5, 0, 0.3577]], "relaxed_in": "r²SCAN", "starting_structure": "a calculated one, made by putting other elements into a structure from the Materials Project or the Crystallography Open Database and relaxing it with the learned potential PET-OMat", "slab": {"atoms": 56, "thickness_A": 12.7, "surface_cell": {"a": 2.94, "b": 11.94, "gamma": 90.0}}}, "ground_state": {"method": "r²SCAN", "program": "dft", "energy_above_hull_meV_per_atom": 3, "magnetic_order": "antiferromagnetic"}, "notes_on_the_results": {"notes": ["The remaining notes are on the crystal's structure and ground state.", "In its magnetic order, a distortion shifts atoms by up to 0.04 Å, which is averaged out in the structure that is given."]}, "run_times": {"this_property": ["The learned potential PET-OMat, first guess at the structure, which DFT may not use (28 atoms): 9 s on 4 vCPUs (Intel Xeon).", "The learned potential PET-OMat, screening and relaxations of candidate slabs, 4 runs: from 51 s (at most 96 atoms, 1 face) to 3.4 min (at most 171 atoms, 7 faces) on 16 vCPUs, summing to 7.1 min.", "r²SCAN relaxation in a fixed cell, 4 runs (spin-polarised, cell with vacuum): from 88 s (56 atoms, 52 k-points, 7 steps) to 5.2 min (168 atoms, 16 k-points, 6 steps) on 16 vCPUs (AMD EPYC), summing to 13 min.", "r²SCAN single point, 7 runs (spin-polarised): from 67 s (56 atoms, 95 k-points, cell with vacuum) to 8.2 min (168 atoms, 36 k-points, cell with vacuum) on 16 vCPUs, summing to 24 min.", "Together these used 12 vCPU-hours.", "These runs were for 4 cuts of its faces together."]}}